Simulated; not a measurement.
{"formula": "MgFeScO4", "space_group": "Imma", "property": "lattice thermal conductivity", "of": {"temperature_K": 600}, "method": {"name": "the phonons' Boltzmann equation with three-phonon, four-phonon and isotope scattering but none by spins, and wave-like tunnelling between branches, on forces from r²SCAN+U", "program": "The DFT code, phono3py 4.13 and FourPhonon 1.3, with our own scripts for the force constants", "known_error": "In our test of r²SCAN near 300 K on 44 crystals that are bonded in three dimensions, it lay typically 13% above single crystals' measured values and 50% above polycrystals', and one in ten was off by a factor of 2. None of those was a metal or a magnet, or held hydrogen."}, "notes": ["The conductivity is a mean over directions, for the perfect lattice as it is at 0 K, whether or not that survives to this temperature.", "The force constants were fitted to the forces in 50 randomly displaced supercells, with Born charges found by perturbation theory with PBEsol+U, on the crystal as relaxed in that, with a U of 3.5 eV on Fe.", "The forces are those of the antiferromagnetic state that was calculated, at 0 K. Heat that the spins carry is left out, and so is their scattering of phonons. That scattering would lower the lattice's part, above all where the spins are disordered. In our test at 300 K, MnF₂, MnO and MnTe, and NiO and Fe₂O₃ with a U, came out at 0.7 to 1.4 times their measured conductivities, but Cr₂O₃ at 3.4 times.", "The strongest bonds set the cubic forces' share, which says little of a loosely held atom.", "The carriers' medians are weighted by the heat that each mode carries, and that of the free path needn't be the product of the other two. These medians follow whichever modes still carry the heat, so more scattering can raise them.", "Branches are counted from the lowest at each wavevector.", "The phonons' mesh has 630 wavevectors, and a listed mode's share of the heat is that of all its equivalent wavevectors together. The modes nearest Γ also stand for the longer waves that the mesh misses, so their shares, and those of the lowest frequencies, depend on the mesh.", "Tunnelling between branches is in the conductivity, and is left out of the shares of the heat and of the medians.", "The crystal is taken as perfectly ordered, and any mixing of its elements on one kind of site, as in a solid solution, would usually lower the conductivity, and greatly if their masses differ widely.", "An element's sites are numbered in the order in which the structure lists them.", "The heat capacity and the diffusivity too are the vibrations' alone.", "Wavevectors q are in the reciprocal axes of the conventional cell.", "The remaining notes are on the crystal's structure and ground state.", "In our tests on oxides, the gap in r²SCAN with a U missed measured ones by 0.5 eV on average, and was about as often too wide as too narrow.", "r²SCAN+U can choose the wrong magnetic order, or give one to a crystal that really has none."], "structure": {"cell": {"a": 5.992, "b": 6.113, "c": 8.516}, "sites": [["Mg", "4c", 0.25, 0.25, 0.25], ["Fe", "4e", 0, 0.25, 0.6292], ["Sc", "4a", 0, 0, 0], ["O", "8h", 0, 0.0095, 0.2456], ["O", "8i", 0.2401, 0.25, 0.0045]], "relaxed_in": "r²SCAN+U (U = 2.5 eV on Fe)", "starting_structure": "a calculated one from the Alexandria database"}, "values": {"conductivity_W_per_m_K": 11, "conductivity_by_axis_W_per_m_K": {"a": 10, "b": 12, "c": 10}, "isotopically_pure_conductivity_W_per_m_K": 11, "conductivity_in_100_nm_grains_W_per_m_K": 6.9, "conductivity_by_axis_within_one_100_nm_grain_W_per_m_K": {"a": 6.5, "b": 7.9, "c": 6.5}, "frequency_below_which_heat_is_carried_in_100_nm_grains_cm-1": {"50%": 116, "90%": 287}, "percent_of_heat_by_the_lowest_three_branches_in_100_nm_grains": 72, "lattice_thermal_diffusivity_mm2_per_s": 3.2, "isochoric_heat_capacity_MJ_per_m3_K": 3.44, "heat_carriers": {"median_free_path_nm": 48, "median_speed_km_per_s": 4.5, "median_lifetime_ps": 9.5, "percent_of_heat_capacity_that_carries_half_the_heat": 0.57}, "frequency_below_which_heat_is_carried_cm-1": {"50%": 89, "90%": 239}, "percent_of_heat_by_frequency_cm-1": {"0 to 50": 23, "50 to 100": 33, "100 to 150": 25, "150 to 200": 6, "200 to 250": 4, "250 to 300": 3, "300 to 350": 2, "over 350": 4}, "percent_of_heat_by_branch": {"1": 22, "2": 41, "3": 19, "4": 2, "5": 1, "6": 1, "7 to 42": 13}, "modes_that_carry_the_most_heat": [{"branch": 2, "at": "q = (0, 1/7, 0)", "equivalent_wavevectors": 2, "frequency_cm-1": 38, "speed_km_per_s": 4.9, "lifetime_ps": 88, "percent_of_heat": 3.5}, {"branch": 2, "at": "q = (1/9, 0, 0)", "equivalent_wavevectors": 2, "frequency_cm-1": 29, "speed_km_per_s": 4.7, "lifetime_ps": 130, "percent_of_heat": 3.4}, {"branch": 2, "at": "q = (1/9, 1/7, 1/5)", "equivalent_wavevectors": 8, "frequency_cm-1": 61, "speed_km_per_s": 4.7, "lifetime_ps": 29, "percent_of_heat": 3.1}, {"branch": 2, "at": "q = (1/9, 1/7, 0)", "equivalent_wavevectors": 4, "frequency_cm-1": 48, "speed_km_per_s": 4.7, "lifetime_ps": 50, "percent_of_heat": 2.9}, {"branch": 2, "at": "q = (0, 0, 1/5)", "equivalent_wavevectors": 2, "frequency_cm-1": 38, "speed_km_per_s": 4.8, "lifetime_ps": 71, "percent_of_heat": 2.8}, {"branch": 1, "at": "q = (0, 0, 1/5)", "equivalent_wavevectors": 2, "frequency_cm-1": 38, "speed_km_per_s": 4.7, "lifetime_ps": 71, "percent_of_heat": 2.7}, {"branch": 1, "at": "q = (1/9, 1/7, 0)", "equivalent_wavevectors": 4, "frequency_cm-1": 47, "speed_km_per_s": 4.7, "lifetime_ps": 40, "percent_of_heat": 2.3}, {"branch": 3, "at": "q = (1/9, 0, 0)", "equivalent_wavevectors": 2, "frequency_cm-1": 50, "speed_km_per_s": 8.1, "lifetime_ps": 29, "percent_of_heat": 2.2}], "heat_capacity_weighted_anharmonic_linewidth_percent_of_frequency": 2.4, "cubic_forces_at_classical_thermal_displacements_percent_of_harmonic": 23, "four_phonon_percent_of_heat_carrying_phonons_scattering": 7, "tunnelling_percent_of_conductivity": 6}, "ground_state": {"method": "r²SCAN+U", "program": "dft", "energy_above_hull_meV_per_atom": 48, "magnetic_order": "antiferromagnetic"}, "notes_on_the_results": {"notes": ["The conductivity would be 7% higher without four-phonon scattering, and unchanged in the relaxation-time approximation.", "Our own correction for the longest sound waves, which phono3py's mesh samples poorly, gives 14% of the conductivity.", "The grains' walls are taken to scatter every phonon. The conductivity in grains includes 0.70 W/(m K) of tunnelling, which was calculated again with the walls' scattering added to the modes' widths. The values by axis within one grain include tunnelling.", "Tunnelling isn't calculated again for the mean values without four-phonon scattering and with one isotope of each element, but is held at 0.70 W/(m K).", "By the fitted force constants, the lowest optical mode at Γ is 152 cm⁻¹, with 66% of its kinetic energy on Sc, 19% on Mg and 14% on O (13% on O1); and the lowest mode of the waves that double the cell, at q = (1/2, 0, 1/2), is 112 cm⁻¹, with 37% of its kinetic energy on Sc, 29% on O (15% on O1 and 13% on O2) and 26% on Fe. A mode can be low because its atoms are heavy, so these shares needn't show which atom is held most loosely.", "A separate calculation of its harmonic spectrum, by frozen waves, found no imaginary mode at its own wavevectors."]}, "run_times": {"this_property": ["Drawing of randomly displaced supercells: 3 s on 4 vCPUs (AMD EPYC).", "r²SCAN+U single point, 54 runs (spin-polarised): from 11 s (84 atoms, 4 k-points) to 67 s (140 atoms, 6 k-points) on 16 vCPUs, summing to 28 min.", "PBEsol+U single point (28 atoms, 36 k-points, spin-polarised): 18 s on 4 vCPUs (AMD EPYC).", "PBEsol+U single point (28 atoms, 144 k-points, spin-polarised): 18 s on 16 vCPUs (AMD EPYC).", "PBEsol+U relaxation (28 atoms, 36 k-points, spin-polarised, 5 steps): 16 s on 16 vCPUs (AMD EPYC).", "PBEsol+U single point with band energies, 2 runs (28 atoms, 144 k-points, spin-polarised): 15 s (bands at 4 k-points) and 29 s (bands at 72 k-points) on 16 vCPUs (AMD EPYC).", "PBEsol+U DFPT permittivity and Born charges with their ground state (28 atoms, 72 k-points, further k-points of its own for the field's response, spin-polarised): 94 s on 16 vCPUs (AMD EPYC).", "phono3py and FourPhonon, phonon Boltzmann transport with three-phonon scattering and randomly sampled four-phonon processes, after a fit of force constants to given forces (14 atoms, 630 three-phonon q-points): 4.0 min on 16 vCPUs (Intel Xeon).", "Together these used 9.4 vCPU-hours."]}}